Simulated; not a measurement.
{"formula": "ZnC4O4·2H2O", "space_group": "C2/c", "property": "effective masses", "method": {"name": "r²SCAN without spin–orbit coupling or phonons, as the bare bands' conductivity masses, averaged over each edge's carriers at 300 K", "program": "The DFT code and BoltzTraP2 26.3.1"}, "notes": ["A carrier's mass is the harmonic mean over directions.", "The distance to the next band is the least at one k-point, among the states within 0.1 eV of the edge.", "Coordinates of k are in the reciprocal axes of the conventional cell.", "The remaining notes are on the crystal's structure and ground state.", "The gap in r²SCAN is typically 20 to 30% too narrow, by our tests."], "caution": "Some of these results are doubtful; see the notes after them.", "values": {"electron_mass_mₑ": 9.8, "electron_masses_by_direction_mₑ": {"at 16° from the normal to the ab plane": 6.5, "at 16° from a": 8.7, "along b": 28}, "electron_density_of_states_mass_mₑ": 15, "effective_density_of_conduction_states_at_300_K_per_cm3": 1.4e+21, "conduction_bottom_at": "zone-boundary point k = (1, 0, 0)", "distance_to_the_next_conduction_band_eV": 0.0, "hole_mass_mₑ": 7.5, "hole_masses_by_direction_mₑ": {"at 4° from the normal to the ab plane": 4.9, "along b": 9.8, "at 4° from a": 11}, "hole_density_of_states_mass_mₑ": 8.0, "effective_density_of_valence_states_at_300_K_per_cm3": 5.7e+20, "valence_top_at": "Γ", "distance_to_the_next_valence_band_eV": 0.03}, "structure": {"cell": {"a": 13.133, "b": 7.17, "c": 7.753, "beta": 123.65}, "sites": [["Zn", "4c", 0.25, 0.25, 0], ["H", "8f", 0.0268, 0.1862, 0.941], ["H", "8f", 0.1388, 0.0782, 0.1329], ["C", "8f", 0.0417, 0.3716, 0.3401], ["C", "8f", 0.1397, 0.3817, 0.5564], ["O", "8f", 0.1068, 0.1293, 0.9952], ["O", "8f", 0.1257, 0.2876, 0.6797], ["O", "8f", 0.2301, 0.4824, 0.6057]], "relaxed_in": "r²SCAN", "starting_structure": "a measured one from the Crystallography Open Database"}, "ground_state": {"method": "r²SCAN", "program": "dft", "energy_above_hull_meV_per_atom": 222, "magnetic_order": "none"}, "notes_on_the_results": {"notes": ["HSE06 puts the conduction bottom near k = (0.82, 0, −0.63), so the electrons' masses may differ from these."], "on_the_method": {"known_error": "We have no test on bands as narrow as its electrons' and holes', whose masses depend strongly on the functional, and whose real carriers often hop as small polarons."}}, "run_times": {"this_property": ["r²SCAN single point with band energies, 6 runs (30 atoms, 36 k-points): from 6 s (bands at 22 k-points) to 23 s (bands at 320 k-points) on 16 vCPUs (AMD EPYC), summing to 96 s.", "BoltzTraP2, band interpolation and Boltzmann transport (30 atoms, 9 bands, 600 irreducible k-points): 26 s on 4 vCPUs (Intel Xeon).", "Together these used 27 vCPU-minutes."]}}